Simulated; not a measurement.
{"fragment": "SiN(C(CH3)(NCH(CH3)2))(CH(CH3)2)", "formula": "SiC8H17N2", "face": "NiSi(010)", "about": "Part of a network of reactions for the thermal atomic layer deposition of NiSi on itself. The slab was cut from the crystal at rev-vdW-DF2's lattice (a = 5.156, b = 3.364, c = 5.600 Å), and is 6.7 Å thick, with its lowest 40% of atoms held and Ni and Si outermost. In rev-vdW-DF2 its surface energy is 16% above that of the lowest face that was tried, (111), at chemical potentials midway between those of the film's equilibria with its two neighbouring solids. In rev-vdW-DF2's tests of this slab with Cl, CO and an adatom, a finer k-mesh than the energies' moved an energy of adsorption by up to 0.01 eV (0.9%), a wider cell (where the site was the same) by 0.05 eV (3.9%), and more held layers by 0.03 eV (2.3%), where the percentages are of those energies' mean size. Large adsorbates in the wide cell also shift the top atoms sideways, by up to 0.5 Å, which those tests don't cover. ", "method": "Plane-wave PAW DFT. rev-vdW-DF2 made the structures and vibrations, from starts that learned potentials proposed, and r²SCAN+rVV10, optB88-vdW and RPBE are single points on those structures. optB88-vdW is close kin to rev-vdW-DF2, so their agreement shows little, and RPBE has no dispersion, so it binds large fragments too weakly. A star marks what is adsorbed. Each fragment is alone in its cell on a clean face, where a film that grows is crowded and rough. Energies are electronic, with no zero-point energy unless they say so. The slab is Ni60Si60, with its lowest 48 atoms held, in a cell of 1.73 nm² by 25 Å, with a dipole correction. Its k-mesh is 2×2 shifted for structures and 3×3 shifted for energies, which are extrapolated from a Gaussian smearing of 0.2 eV. Each energy had a search for lower electronic states. rev-vdW-DF2's also tested for a magnet, and the other methods have spin only where it found one. Free molecules and solids were relaxed in rev-vdW-DF2 too, in cells and meshes of their own, and each method has one cutoff for them and the slab. Atoms count as bonded within 1.22 times the sum of their covalent radii plus 0.1 Å, and hollows of different stacking aren't told apart. Wavenumbers are with the slab held still, so by the reduced mass the stretch of a bond to one of its atoms is too low, by up to about half where that atom is much the lighter.", "search": "The learned potential PET-MAD relaxed 112 starts, which were made by docking it at random sites. It then tried 96 changes to the lowest. Another learned potential relaxed 144 more starts. DFT relaxed 4 of the proposed structures.", "known_errors": ["Against 9 binding energies of H, O and small molecules on Ru, Rh and Ir, derived from measurements, the mean absolute error was 0.33 eV (29% of the mean size) in rev-vdW-DF2, 0.49 (43%) in r²SCAN+rVV10, 0.33 (29%) in optB88-vdW and 0.29 (25%) in RPBE. In rev-vdW-DF2, all of them were too strong. RPBE's error is mostly that of NH₃ and two alkanes, which it binds too weakly or not at all. In rev-vdW-DF2, 7 differences between them of over 0.2 eV (0.61 on average) were 25% off, and 100% had the right sign. So rev-vdW-DF2 missed our pass mark (0.2 eV and 25%, with differences under 50% off and 85% right in sign). Trends between faces are barely tested. No measured case had a halogen, a precursor or a large ligand, or was on Mo or a compound.", "A random 75 early fragments were searched again, about three times as hard and from another seed. In rev-vdW-DF2 that found a state over 0.1 eV lower (3% of a mean formation energy) in 6 of them, by at most 0.8 eV. The larger ones among them had had about 50 to 65 starts on PET-MAD, where later ones have 112."], "first_starts_that_became_something_else_on_PET-MAD": {"[CH3][CH]([CH3])[N]1[Si]2[N]([CH]([CH3])[CH3])[C]12[CH3]*": 10, "cyclo[C(CH3)N(CH(CH3)2)SiN(CH(CH3)2)]*": 5, "cyclo[C(CH3)(NCH(CH3)2)N(CH(CH3)2)Si]*": 4, "iPr-amd* + Si*": 4}, "formation_energy_eV": {"reaction": "8 CH4(g) + 2 NH3(g) + SiH4(g) → SiN(C(CH3)(NCH(CH3)2))(CH(CH3)2)* + 12.5 H2(g)", "rev-vdW-DF2": 4.19, "r²SCAN+rVV10": 4.89, "optB88-vdW": 4.23, "signs": "agree"}, "in_rev-vdW-DF2": {"bonded": "N to 1 Si; Si to 2 Ni and 4 Si", "bonds_to_the_slab_Å": {"N6–Si(s)": [1.88], "Si18–Ni(s)": [2.33, 2.71], "Si18–Si(s)": [2.36, 2.46, 2.82, 2.9]}, "own_bonds_Å": {"C1–C5": 1.51, "C5–N6": 1.35, "N6–C7": 1.5, "C7–C9": 1.53, "C7–C13": 1.53, "C5–N17": 1.34, "N17–Si18": 1.85, "N17–C19": 1.49, "C19–C21": 1.53, "C19–C25": 1.53}, "bader_charge_e": -0.16, "bader_charges_e": {"C1": 0.03, "C5": 1.0, "N6": -1.36, "C7": 0.3, "C9": 0.01, "C13": 0.01, "N17": -1.38, "Si18": 0.73, "C19": 0.33, "C21": 0.01, "C25": 0.01}, "work_function_eV": {"clean": 5.02, "with_it": 3.69}, "d_band_centre_of_the_bonded_atoms_when_clean_eV": -2.02, "largest_move_of_a_slab_atom_Å": 0.48, "poses_and_their_eV_above_it_on_the_structures_mesh": [["N to 1 Si; Si to 2 Ni and 4 Si", 0.0], ["N to 1 Ni; Si to 2 Ni and 1 Si", 0.37]], "structure_Å": "C1 0.00 0.00 4.49; H2 -0.88 0.34 5.05; H3 0.79 0.73 4.62; H4 0.34 -0.95 4.93; C5 -0.34 -0.21 3.03; N6 0.27 0.52 2.07; C7 1.12 1.71 2.42; H8 1.36 2.13 1.42; C9 2.49 1.38 3.03; H10 2.91 0.47 2.57; H11 2.48 1.26 4.12; H12 3.18 2.21 2.81; C13 0.35 2.82 3.15; H14 0.92 3.76 3.07; H15 -0.63 2.98 2.69; H16 0.21 2.61 4.22; N17 -1.23 -1.16 2.73; Si18 -1.72 -1.56 0.99; C19 -1.86 -2.00 3.80; H20 -1.62 -1.56 4.77; C21 -1.28 -3.42 3.77; H22 -1.70 -4.01 4.60; H23 -0.18 -3.40 3.88; H24 -1.51 -3.94 2.83; C25 -3.39 -1.99 3.68; H26 -3.78 -0.96 3.67; H27 -3.74 -2.49 2.76; H28 -3.82 -2.52 4.53; Si(s) 0.45 0.08 0.26; Si(s) -1.31 -2.77 -1.61; Ni(s) -1.38 -0.40 -1.43; Si(s) -3.27 -0.02 0.12; Si(s) -2.91 -3.54 0.14; Ni(s) 0.26 -2.13 -0.08"}, "doubts": ["Some of these results are doubtful; see the notes after them."], "notes_on_the_results": {"doubts": ["It moves distant atoms of the slab by up to 0.48 Å, so its energy may include a change of the face itself."]}, "run_times": ["a search for a fragment's poses with the learned potential PET-MAD (148 atoms): 1,384 s on 16 vCPUs (AMD EPYC).", "relaxations with a learned potential, and not DFT (148 atoms): 44 s on one shared H100.", "rev-vdW-DF2 relaxation of a slab, 5 runs (120 to 148 atoms): 128 to 1,324 s each on 16 vCPUs (AMD EPYC, Intel Xeon).", "rev-vdW-DF2 single point on a slab, with a search for lower electronic states, 3 runs (120 to 148 atoms): 95 to 746 s each on 16 vCPUs (AMD EPYC, Intel Xeon).", "r²SCAN+rVV10 single point on a slab, with a search for lower electronic states, 2 runs (120 to 148 atoms): 261 to 472 s each on 16 vCPUs (AMD EPYC, Intel Xeon).", "optB88-vdW single point on a slab, with a search for lower electronic states, 2 runs (120 to 148 atoms): 124 to 199 s each on 16 vCPUs (AMD EPYC, Intel Xeon).", "RPBE single point on a slab, with a search for lower electronic states, 2 runs (120 to 148 atoms): 118 to 119 s each on 16 vCPUs (Intel Xeon).", "rev-vdW-DF2 force constants of an adsorbate by finite differences in the DFT code, 5 runs (148 atoms): 1,026 to 1,603 s each on 16 vCPUs (AMD EPYC, Intel Xeon)."]}